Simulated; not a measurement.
{"formula": "SrSnF6", "space_group": "Fm-3m", "property": "electronic permittivity and Born charges", "method": {"name": "HSE06 perturbation theory, with the ions held, on the structure from r²SCAN", "program": "dft", "known_error": "In our tests of HSE06 on 19 crystals without moments, the electronic permittivity was typically 2% from the measured one, and at worst 35% too low."}, "notes": ["The indices and the reflectance, at normal incidence, hold well below the gap and above the vibrations, and the polarisability is by Clausius and Mossotti's relation.", "Tensors have x along a and y in the plane of a and b, and a Born tensor is that of the atom at its site's listed position, with a row for each direction of the field.", "The structure's stability wasn't tested in HSE06.", "The values leave out spin–orbit coupling.", "The remaining notes are on the crystal's structure and ground state.", "The gap of a halide in r²SCAN is typically 25 to 35% too narrow, by our tests."], "caution": "The crystal's structure or ground state is in some doubt; see the notes after the results.", "values": {"electronic_permittivity": 1.75, "refractive_index": 1.32, "principal_refractive_indices": [1.324, 1.324, 1.324], "birefringence": 0.0, "reflectance_below_the_gap": 0.019, "electronic_polarisability_Å3_per_formula_unit": 8.04, "electronic_permittivity_tensor": [[1.75, 0, 0], [0, 1.75, 0], [0, 0, 1.75]], "born_charges_e": [{"site": "Sr", "mean": 2.5}, {"site": "Sn", "mean": 3.68}, {"site": "F", "mean": -1.03, "tensor": [[-1.77, 0, 0], [0, -0.66, 0], [0, 0, -0.66]]}]}, "structure": {"cell": {"a": 8.756}, "sites": [["Sr", "4a", 0, 0, 0], ["Sn", "4b", 0.5, 0.5, 0.5], ["F", "24e", 0.275, 0, 0]], "relaxed_in": "r²SCAN", "starting_structure": "a calculated one, made by putting other elements into a structure from the Materials Project or the Crystallography Open Database and relaxing it with the learned potential PET-OMat"}, "ground_state": {"method": "r²SCAN", "program": "dft", "energy_above_hull_meV_per_atom": 16, "magnetic_order": "none"}, "notes_on_the_results": {"notes": ["The remaining notes are on the crystal's structure and ground state.", "The crystal lies 16 meV per atom above another structure of this formula, one from our own calculations in space group P4_2/m."]}, "run_times": {"this_property": ["HSE06 single point (8 atoms, 16 k-points): 5 s on 16 vCPUs (AMD EPYC).", "HSE06 DFPT permittivity and Born charges with their ground state (8 atoms, 16 k-points, further k-points of its own for the field's response): 19 s on 16 vCPUs (AMD EPYC).", "Together these used 6.4 vCPU-minutes."]}}